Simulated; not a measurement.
{"property": "capture of carriers at a defect's level", "host": "wurtzite AlN", "formula": "AlN", "space_group": "P6_3mc", "defect": "Sc on a site of Al next to an interstitial N", "symbol": "Sc_Al–N_i", "level": "(+1/0)", "series": ["Capture at the levels of Sc_Al–N_i in wurtzite AlN", "Capture at the (+1/0) level of Sc_Al in wurtzite AlN, alone and with a neighbouring defect", "Capture at the (+1/0) level of N_i in wurtzite AlN, alone and with a neighbouring defect"], "method": "Every value is calculated by DFT, and not measured, in our plane-wave PAW DFT code. Each is under its method's name: the screened hybrid HSE06; DD-r²SCAN, which is r²SCAN with a share of 1/ε∞ = 0.236 of unscreened exact exchange; the middle-range hybrid HISS; or plain r²SCAN, whose gap is too narrow. The cell has 160 sites, on r²SCAN's lattice, with one mean-value k-point and smooth cutoffs centred on 480 eV (HSE06 and HISS) and 510 eV (DD-r²SCAN and r²SCAN). Each charge's start came from a search of many sites, shapes and spins in r²SCAN and HSE06, on an earlier build. HSE06 relaxed those starts. To find two states that a downhill path joins, one charge's structure is then given the other charge and relaxed. Each method relaxed both states at those spins, and followed each along the line through the minima, with closed shells kept unpolarised. Lower electronic states were searched for at both minima's structures, and not at the other points. The points take a looser SCF tolerance than the default, which moved a test's energy by under 0.2 meV. Where the carrier leaves its orbital on the defect, the difference of the two curves is extended as a straight line. Levels have Kumagai and Oba's correction (Phys. Rev. B 89, 195205), and count from that method's own band edges. The ions beyond the cell are added, as a second vibration that a point charge displaces, to the relaxation energies, Huang–Rhys factors, light, barriers and cross-sections. Cross-sections follow Alkauskas, Yan and Van de Walle (Phys. Rev. B 90, 075202), on each method's anharmonic curves. All take HSE06's electron–phonon coupling with the bands within 26 meV of the edge, uncorrected for the cell's charge, and a point charge's Sommerfeld factor at HSE06's harmonic mean mass. That analysis is by our own code. There is no spin–orbit coupling, dispersion term, vibrational entropy or narrowing of the gap by vibrations.", "lab_check": {"result": "This kind missed most of the marks that were set before it was compared with measurements. Only its levels passed. The figures are HSE06's, mostly for Si, Ge and GaN, and no gate oxide or silicon nitride was checked.", "levels": "Passed in HSE06 and DD-r²SCAN, and missed in the other two. 55 of 57 were found, and missed by 0.13 eV on average (10% of the gap), and by up to 0.67. DD-r²SCAN's missed by 0.13, HISS's by 0.18 and r²SCAN's by 0.28. Differences within a host missed by 0.14 eV, which is 90% of their mean size, though those over 0.2 eV had the right sign in 93% of pairs. The only three in oxides (Ga₂O₃ and ZnO) were all about 0.4 eV too shallow (34 to 71% of their depth). HSE06's gaps of GaN and AlN are 8% too narrow, and the other hybrids' 5 to 16% too wide. Oxides' gaps may be further off.", "relaxation_energies": "Missed. 20 were too large by 0.17 eV on average (53% of the measured mean), as an offset and not a factor, and the other hybrids' were larger still. In GaN about 0.07 eV of that comes from how the measured ones are defined. Changes within a host were good to 28%, and those over 0.1 eV had the right sign in 96% of pairs. Ten phonon energies were 37% too low, largely as they leave out the ions beyond the cell.", "light": "Missed. All 16 energies were too low, by 0.45 eV on average (17%; DD-r²SCAN's missed by 12% and HISS's by 11%) and by up to 1.3 in ZnO, though changes over 0.2 eV within a host all had the right sign. Ten widths in GaN were within 11% on average, but their order was unreliable.", "cross_sections": "Missed badly. 30 of 44 got a value. The 16 that release under three times their relaxation energy were off by a median factor of 10, and by up to 10⁵. The other 14 were off by a median factor of about 6,000, and by up to 10¹⁰ or more, nearly all too low, as were all 7 at attractive centres.", "barriers": "Missed. The cross-sections' own had a value for only 11, which missed by 0.02 eV on average, or as much as their size. Of the 16 classical barriers on the curves, 8 were under 0.1 eV, and the rest were 0.12 to 2.3 eV. So a high barrier or a small cross-section here doesn't show that the real capture is slow."}, "known_error": "A random sample, of 69 levels of 25 defects, was repeated in HSE06 in a cell about twice as large, at one k-point. In gaps over 2 eV the levels moved by 0.3% of the gap on average, the relaxation energies by 1.5% of their mean and the barriers by 5% of theirs. In narrower gaps those were 1.3%, 7% and 27%, the last mostly in a few cases. Cross-sections typically moved under twofold, but at worst by over 10⁵ (in Ge). By the later, fuller set of those repeats, about one in nine distances between the minima, and one in seven Huang–Rhys factors, moved by 10% or more. Searching 26 crossings in all coordinates changed their barriers by about 20% of their mean, and lowered 5 by over 0.1 eV. In a small cell, VASP's HSE06 repeated 172 sums of the two relaxation energies to 0.3% of their mean in the wider gaps, and to 0.5% in the narrower. In one more it ended in another electronic state, and was 55% higher. A barrier that rests on an extended curve is rough. Searching 61 defects again, with three times the random moves, found a lower state at 7 of their 183 stable charges (4%).", "definitions": "Q is the mass-weighted distance along the straight line from the higher charge's minimum (x = 0) to the lower's (x = 1). A charge's relaxation energy is its energy at the other's structure above its own minimum. Its phonon energy is from the cell's curvature along Q about that minimum, and its Huang–Rhys factor counts the phonons in its relaxation. A barrier on the curves is the least classical energy at which the two states meet, with the carrier at its band's edge. Tunnelling or a crossing off the line can make a real activation energy far lower, and a repulsive centre's field adds to it. Marcus's is (released − λ)²/4λ, for the mean relaxation energy λ, where the two are within twofold. A capture is inverted if it releases more than the final charge's relaxation energy. Light's energies are vertical ones, between the level and that band's edge. They're given where they lie in the gap and both charges keep the carrier on the defect, and don't show that it glows. A width is at half height, for a Gaussian. It takes one vibration along the line for all those in the cell, and so is narrower than they would give wherever soft and stiff ones both take part. A cross-section is for direct capture by many phonons alone, into one final structure, and is the coefficient over √(3kT/m), with the density-of-states mass. It leaves out capture through excited or hydrogen-like states, other vibrations, Auger capture and light, so a real one can be far larger. The carrier is taken to be in its band, though many oxides trap holes by themselves. A host's atom between the sites, with an empty site beside it, has sometimes just swung aside by about 1 Å, with its bonds whole. A small v is a vacancy.", "band_gap_eV": {"HSE06": 5.59, "DD-r²SCAN": 6.65, "HISS": 6.62, "r²SCAN": 4.91}, "level_above_valence_band_eV": {"HSE06": 1.75, "DD-r²SCAN": 2.29, "HISS": 2.21, "r²SCAN": 1.21}, "distance_between_the_minima_u½Å": {"HSE06": 2.92, "DD-r²SCAN": 2.81, "HISS": 2.64, "r²SCAN": 2.89}, "longest_move_of_an_atom_Å": {"HSE06": 0.5, "DD-r²SCAN": 0.47, "HISS": 0.42, "r²SCAN": 0.51}, "part_of_each_relaxation_energy_from_ions_beyond_the_cell_eV": 0.2, "states": [{"charge": 1, "net_spin_μB": 2, "structure_in_HSE06": "One Sc lies 0.40 Å from a 4-fold site of Al, with 6 N at 2.02 to 2.55 Å. One N lies 0.65 Å from a 4-fold site of N, with 1 N at 1.25 Å, 1 Al at 1.83 Å and 1 Sc at 2.14 Å. Those two atoms are 2.14 Å apart. Of the host's other atoms, these have drawn apart: Al–N from 1.89 to 2.86 Å.", "relaxation_energy_eV": {"HSE06": 1.13, "DD-r²SCAN": 1.2, "HISS": 1.26, "r²SCAN": 1.0}, "phonon_energy_meV": {"HSE06": 37, "DD-r²SCAN": 36, "HISS": 35, "r²SCAN": 36}, "Huang_Rhys_factor": {"HSE06": 27.0, "DD-r²SCAN": 30.0, "HISS": 32.0, "r²SCAN": 24.0}}, {"charge": 0, "net_spin_μB": 1, "structure_in_HSE06": "One Sc lies on a 4-fold site of Al, with 6 N at 2.03 to 2.78 Å. One N lies 0.71 Å from a 4-fold site of N, with 1 N at 1.34 Å, 2 Al at 1.81 to 2.03 Å and 1 Sc at 2.08 Å. Those two atoms are 2.08 Å apart. Of the host's other atoms, these have drawn apart: Al–N from 1.89 to 2.86 Å.", "relaxation_energy_eV": {"HSE06": 1.27, "DD-r²SCAN": 1.31, "HISS": 1.38, "r²SCAN": 1.17}, "phonon_energy_meV": {"HSE06": 55, "DD-r²SCAN": 54, "HISS": 54, "r²SCAN": 52}, "Huang_Rhys_factor": {"HSE06": 21.0, "DD-r²SCAN": 22.0, "HISS": 23.0, "r²SCAN": 20.0}}], "electron_capture": {"reaction": "Sc_Al–N_i(+1) + e⁻ → Sc_Al–N_i(0)", "centre": "attractive", "energy_released_eV": {"HSE06": 3.84, "DD-r²SCAN": 4.36, "HISS": 4.41, "r²SCAN": 3.69}, "barrier_on_the_curves_eV": {"HSE06": "not found, as the level stops moving", "DD-r²SCAN": "not found, as the level stops moving", "HISS": "not found, as the level stops moving", "r²SCAN": "not found, as the level stops moving"}, "Marcus's_barrier_eV": {"HSE06": 1.47, "DD-r²SCAN": 1.91, "HISS": 1.8, "r²SCAN": 1.56}, "emitted_light_eV": {"HSE06": 2.58, "DD-r²SCAN": 3.04, "HISS": 3.03, "r²SCAN": 2.52}, "its_width_at_0_K_eV": {"HSE06": 0.4, "DD-r²SCAN": 0.42, "HISS": 0.47, "r²SCAN": 0.4}, "absorbed_light_that_frees_the_carrier_eV": {"HSE06": 4.97, "DD-r²SCAN": 5.56, "HISS": 5.67, "r²SCAN": 4.7}, "no_cross_section": "The curves give none."}, "hole_capture": {"reaction": "Sc_Al–N_i(0) + h⁺ → Sc_Al–N_i(+1)", "centre": "neutral", "energy_released_eV": {"HSE06": 1.75, "DD-r²SCAN": 2.29, "HISS": 2.21, "r²SCAN": 1.21}, "barrier_rests_on_an_extended_curve_in": "r²SCAN", "barrier_on_the_curves_eV": {"r²SCAN": 0.02}, "Marcus's_barrier_eV": {"HSE06": 0.06, "DD-r²SCAN": 0.21, "HISS": 0.15, "r²SCAN": 0.0}, "emitted_light_eV": {"HSE06": 0.62, "DD-r²SCAN": 1.09, "HISS": 0.95, "r²SCAN": 0.21}, "its_width_at_0_K_eV": {"DD-r²SCAN": 0.57, "HISS": 0.6}, "absorbed_light_that_frees_the_carrier_eV": {"HSE06": 3.01, "DD-r²SCAN": 3.6, "HISS": 3.59, "r²SCAN": 2.38}, "doubts_on_the_cross_section": "With the coupling at Sc_Al–N_i(0) instead, HSE06 gives 9.6e-19 cm².", "direct_multiphonon_cross_section_at_300_K_cm²": {"HSE06": 3.1e-17, "DD-r²SCAN": 5e-19, "HISS": 2.9e-18, "r²SCAN": 3.1e-16}, "its_range_among_the_hybrids_in_decades": 1.8, "in_HSE06": {"coupling_eV_per_u½Å": 0.0044, "coupling_taken_at": "Sc_Al–N_i(+1)", "Sommerfeld_factor_at_300_K": 1.0, "coefficient_at_300_K_cm³_per_s": 2.8e-10, "cross_section_cm²": {"150 K": 3.5e-17, "450 K": 3.4e-17}, "its_activation_energy_near_300_K_eV": 0.0}}, "agreement_between_methods": {"the_level_lies": {"in the gap's lower half": "HSE06, DD-r²SCAN, HISS and r²SCAN"}, "the_electron's_capture_is": {"inverted": "HSE06, DD-r²SCAN, HISS and r²SCAN"}, "the_hole's_capture_is": {"inverted": "HSE06, DD-r²SCAN, HISS and r²SCAN"}, "range_of_λ_among_the_hybrids_as_percent_of_its_mean": 10}, "atoms_in_HSE06": {"orbital_that_takes_the_carrier": "By Löwdin's projections at x = 0.4 and one k-point, which can make like atoms differ, it has 35% on N2 (mostly p), 30% on N1 (mostly p) and 15% on Sc1 (mostly d), and 1% on the half of the atoms that is furthest from the defect.", "bonds_and_near_distances_that_change_most_Å_from_+1_to_0": ["N1–Al3 2.603 → 2.032", "N2–Sc1 2.438 → 2.083", "N6–Sc1 2.546 → 2.782", "Al2–N2 1.912 → 1.816", "Al3–N2 1.912 → 2.007", "N1–N2 1.248 → 1.338"], "columns": "atom | place at x = 0, in Å from the defect's middle | move to x = 1, in Å | moments at x = 0 and 1, in μB | Bader charges likewise", "nearest_atoms": ["Sc1 | 0.00 0.29 -1.03 | 0.02 0.03 0.18 | 0.10 0.01 | 1.92 1.90", "N1 | 0.00 -0.29 1.03 | 0.48 0.11 0.09 | 0.81 0.37 | -0.77 -1.18", "N2 | 0.00 0.92 1.33 | -0.17 0.07 -0.21 | 0.64 0.35 | -0.98 -1.20", "Al1 | 0.00 -1.88 1.94 | 0.07 0.13 -0.01 | 0.06 0.04 | 2.48 2.48", "N3 | -1.72 1.32 -1.28 | -0.02 0.00 -0.03 | 0.01 0.01 | -2.33 -2.35", "N4 | 1.72 1.32 -1.28 | 0.02 0.00 -0.02 | 0.01 0.00 | -2.33 -2.34", "N5 | 0.00 -1.72 -1.32 | 0.00 0.02 0.01 | 0.02 0.01 | -2.32 -2.36", "N6 | 0.00 0.31 -3.57 | 0.00 0.00 -0.06 | 0.00 0.00 | -2.46 -2.47", "Al2 | -1.75 1.42 1.93 | 0.01 -0.01 0.01 | 0.06 0.04 | 2.48 2.48", "Al3 | 1.75 1.41 1.93 | -0.08 -0.13 -0.06 | 0.06 0.04 | 2.48 2.49"]}, "curves_in_HSE06": {"columns": "x | Q in u½Å | the cell's energy in eV above its own minimum, of Sc_Al–N_i(+1) | of Sc_Al–N_i(0). Brackets mark a point that the curve leaves out, as one charge's electrons are changing their state there or before it, and a dash one that wasn't obtained.", "points": ["-1.01 | -2.95 | 2.573 | –", "-0.76 | -2.23 | 1.400 | –", "-0.53 | -1.55 | 0.617 | (1.865)", "-0.39 | -1.13 | 0.301 | 1.552", "0.00 | 0.00 | 0.000 | 1.066", "0.20 | 0.58 | 0.042 | 0.867", "0.40 | 1.17 | 0.136 | 0.627", "0.60 | 1.75 | 0.277 | 0.350", "0.80 | 2.34 | 0.515 | 0.106", "1.00 | 2.92 | 0.926 | 0.000", "1.24 | 3.63 | 1.734 | 0.205", "1.40 | 4.10 | 2.494 | 0.625", "1.58 | 4.63 | (3.472) | 1.428", "1.76 | 5.15 | – | 2.636"]}, "host_crystal": {"primitive_cell_Å": ["3.1071 0.0000 0.0000", "-1.5536 2.6908 0.0000", "0.0000 0.0000 4.9789"], "supercell_matrix": [[-4, 0, 0], [1, -2, 2], [2, 5, 0]], "nearest_image_Å": 12.4, "means_over_directions_in_r²SCAN": {"optical_permittivity": 4.24, "static_permittivity": 8.23, "mean_longitudinal_optical_phonon_meV": 113}, "masses_of_one_band_and_valley_in_HSE06": {"electron": {"density_of_states": 0.3, "harmonic_mean": 0.3}, "hole": {"density_of_states": 1.6, "harmonic_mean": 0.64}}}, "notes_on_the_results": {"notes_with_values_in_HSE06_unless_they_name_another_method": ["In HSE06, DD-r²SCAN, HISS and r²SCAN the level stops moving along the line before it reaches the conduction band. An excited state, which an extended curve may follow, or other motions could still take it there, so this doesn't show that electrons are captured slowly."]}, "run_times": ["HSE06 relaxation and search for lower electronic states in our DFT code, 3 runs (161 atoms): 19 to 27 s each on one H100.", "HSE06 in our DFT code: both charges' relaxations, the points of both curves, and the searches for lower electronic states (161 atoms): 152 s on one H100.", "HSE06 relaxation of the perfect supercell, and band edges in the primitive cell, in our DFT code (160 atoms): 16 s on one H200.", "HSE06 electron–phonon couplings with the band edges in our DFT code (161 atoms): 99 s on one H100.", "DD-r²SCAN in our DFT code: both charges' relaxations, the points of both curves, and the searches for lower electronic states (161 atoms): 187 s on one H100.", "DD-r²SCAN relaxation of the perfect supercell, and band edges in the primitive cell, in our DFT code (160 atoms): 17 s on one H200.", "HISS in our DFT code: both charges' relaxations, the points of both curves, and the searches for lower electronic states (161 atoms): 219 s on one H100.", "HISS relaxation of the perfect supercell, and band edges in the primitive cell, in our DFT code (160 atoms): 34 s on one H200.", "r²SCAN in our DFT code: both charges' relaxations, the points of both curves, and the searches for lower electronic states (161 atoms): 714 s on 32 vCPUs (AMD EPYC 9755).", "r²SCAN relaxation of the perfect supercell, and band edges in the primitive cell, in our DFT code (160 atoms): 12 s on one H200."]}